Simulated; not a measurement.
{"material": "amorphous SiO₂/largely crystalline HfO₂ with an oxide layer of P", "family": "dipole layers between amorphous silica and largely crystalline hafnia", "design": {"dopant": "P", "codopant": null, "share": 50}, "added_cations_1e14_per_cm2": {"P": 7.26}, "method": "Learned potentials made this structure. NEP89 quenched the two films, and PET-MAD relaxed them, and then, with every mass set to 25 u, melted the middle of the stack at 5000 K, held it at 3200 K for 4.5 ps, cooled it to 1400 K in 9 ps and then to 100 K, and relaxed it. r²SCAN at 500 eV (PAW, Γ point, dipole correction) then relaxed it for up to 12 steps, towards 0.12 eV/Å. Atoms tagged 0 stayed where the potentials put them, and those tagged 2 moved as one body. The undoped stacks' and crystalline oxides' values were calculated beforehand in the DFT code, with the same PAW files. A threshold shift is the vacuum step of a blank, which is the same stack with a layer of HfO₂, less this stack's. In trials with P alone, no chain of bonds joined the silica to the hafnia in 3 of 16 cells. The shift of such a cell is that of two separate faces with the oxide between them, and not of a bonded gate stack.", "check_against_measurements": "This method missed its check: for six elements, differences between mean shifts were 0.32 V off, where 0.25 was allowed and predicting no change gives 0.44. That supports a large change's direction, and not its size. The other quantities are unchecked. No measured shift was compared for P.", "limits": "There is no silicon channel, gate metal or fixed charge, and the layer was put at the interface by hand. The potentials have no explicit long-range electrostatics. PET-MAD's energies favour large dipoles more than r²SCAN's do, so it probably exaggerates differences between layers. The slab's free faces can set its gap. The melt's height is fixed by an assumed volume for each oxide, which the added thickness mostly repeats.", "note": "This is one small glass. Its step scatters from glass to glass by 0.6 to 1.2 V, depending on the layer, so only the mean of many is a prediction. A state's shares are as the DFT code divides it among the atoms, and another division would give other shares.", "zero_of_the_shifts": "The blank only adds HfO₂ to HfO₂, which should shift nothing, yet its vacuum step lies 0.26 ± 0.05 V from that of the stack with no layer, for an unknown cause. So the zero of these shifts is unsure by about that much, and those from the blank were mostly more negative than the measured ones.", "threshold_shift_of_all_cells_V": {"mean": -0.386, "standard_error": 0.126, "cells": 123, "mean_from_the_stack_with_no_layer": -0.117}, "r2SCAN": {"vacuum_step_hafnia_less_silica_eV": -0.563, "slab_gap_eV": 4.161, "highest_filled_state_shares": {"O": 0.96, "Si": 0.0, "Hf": 0.04, "P": 0.0}, "lowest_empty_state_shares": {"O": 0.43, "Si": 0.0, "Hf": 0.57, "P": 0.0}, "threshold_shift_V": -1.361, "largest_force_left_eV_per_angstrom": 0.056, "dopants": {"P": {"effective_coordination_number": 3.88, "oxygen_bond_angstrom": 1.535, "share_of_its_oxygens_on_Si": 0.07, "share_of_its_oxygens_on_Hf": 0.7}}, "Si_O_Si_bridges": 47, "oxygens_on_one_Si": 2, "O_O_bonds": 0}, "structure_from_the_learned_potentials": {"cell_angstrom": [10.5, 10.5, 30.0], "elements": "O O O O O Si O Si O O O O Si O Si O Si O Si O O O O Si O Si Si Si O Si O O O Si O Si Si O Si Si O O Si O O Si O Si O O O O O O O Si Si O O O O Si O O O O O O Si O O Si O O O O Hf O Hf Hf Hf Hf O O O O O O O Hf O O O O O O Hf O Hf Hf O O O O O O Hf O O O O Hf O Hf O O O Hf O Hf O O O O Hf O O O O O Hf Hf Hf O O Hf Hf O O Hf O Hf Hf Hf O O O O O P O P O P O O O O O O O O P O O P O P P P O O", "tags": "1110100010101001100111111110100100011111110100100011001110100000010000101121112222212122212111212212111121221121212122222211221222121111121121121111111111111111111111111111", "positions_angstrom": [[4.012, 0.796, 12.231], [2.618, 7.704, 9.728], [5.924, 5.61, 11.44], [7.817, 4.798, 7.822], [0.275, 4.23, 11.907], [1.522, 1.25, 6.071], [5.402, 3.393, 7.565], [4.64, 0.647, 6.202], [6.142, 10.009, 12.842], [2.52, 8.545, 5.251], [4.207, 4.707, 9.593], [1.077, 5.396, 6.552], [4.366, 0.612, 9.233], [9.558, 6.74, 7.783], [8.636, 4.002, 6.665], [9.558, 0.901, 9.226], [3.194, 7.639, 11.253], [3.071, 0.876, 5.957], [10.462, 2.067, 8.424], [4.463, 8.578, 11.542], [2.092, 8.273, 12.234], [7.626, 6.664, 9.727], [2.428, 10.353, 20.897], [9.894, 5.425, 11.307], [10.104, 1.593, 11.683], [0.542, 8.359, 11.916], [4.987, 10.102, 11.735], [1.106, 8.886, 5.968], [8.441, 5.492, 12.007], [4.436, 5.568, 5.57], [0.708, 10.421, 5.508], [0.666, 2.868, 9.649], [4.964, 9.688, 5.568], [10.241, 6.297, 6.363], [1.336, 2.779, 5.465], [7.547, 9.325, 12.567], [4.482, 4.969, 11.162], [8.348, 10.184, 11.469], [3.605, 2.193, 11.502], [9.658, 0.33, 10.766], [3.424, 6.096, 11.636], [9.663, 5.085, 9.743], [2.011, 4.146, 6.098], [0.21, 9.568, 10.898], [1.316, 8.785, 7.595], [4.153, 4.334, 8.049], [2.055, 2.365, 11.848], [5.995, 3.208, 6.04], [0.04, 7.7, 5.585], [4.352, 5.691, 7.19], [0.018, 6.92, 11.443], [9.728, 8.154, 15.751], [7.597, 3.036, 5.935], [9.241, 5.176, 5.696], [3.023, 10.195, 9.18], [0.634, 2.782, 11.266], [7.292, 6.404, 11.311], [9.753, 3.099, 7.406], [7.348, 7.817, 12.08], [5.626, 4.54, 5.176], [3.855, 8.33, 7.49], [4.02, 8.399, 5.86], [4.667, 7.1, 5.124], [5.421, 1.825, 5.436], [1.115, 1.322, 7.616], [5.484, 10.498, 10.237], [2.792, 3.655, 7.451], [5.012, 0.698, 7.786], [2.661, 8.774, 8.512], [3.067, 4.83, 5.056], [4.325, 3.571, 11.953], [8.626, 5.834, 8.751], [1.398, 1.659, 16.826], [1.686, 7.528, 16.257], [2.221, 2.043, 24.943], [9.874, 2.851, 17.758], [5.706, 8.678, 17.945], [6.85, 4.897, 16.867], [7.471, 8.441, 24.516], [2.219, 5.854, 23.421], [0.47, 8.442, 24.519], [0.471, 3.19, 24.518], [7.471, 6.968, 23.128], [7.819, 5.54, 19.038], [0.47, 9.692, 22.934], [4.187, 10.129, 18.991], [0.471, 1.719, 23.128], [5.722, 7.296, 24.942], [0.471, 4.442, 22.936], [9.105, 1.499, 19.074], [9.218, 9.735, 24.889], [5.988, 3.36, 20.115], [2.269, 6.063, 21.212], [5.188, 6.116, 15.364], [9.22, 2.043, 24.942], [7.194, 7.348, 17.314], [3.971, 8.441, 24.519], [7.47, 1.718, 23.128], [1.607, 2.858, 18.363], [5.72, 5.854, 23.42], [0.001, 5.798, 15.578], [0.581, 2.035, 19.997], [6.598, 8.538, 19.738], [7.218, 0.797, 19.325], [2.22, 7.294, 24.944], [9.262, 5.371, 21.329], [5.719, 0.605, 23.418], [9.22, 7.294, 24.944], [5.633, 0.593, 21.268], [0.768, 4.606, 19.505], [3.968, 4.44, 22.937], [1.022, 6.629, 19.589], [7.47, 9.692, 22.932], [4.082, 6.299, 20.393], [3.968, 9.691, 22.935], [3.371, 2.484, 19.152], [2.218, 9.736, 24.892], [2.22, 0.606, 23.419], [0.471, 6.969, 23.129], [9.22, 0.606, 23.417], [5.72, 2.045, 24.943], [5.72, 4.486, 24.894], [6.507, 1.42, 15.131], [9.153, 0.258, 21.235], [7.47, 3.19, 24.519], [3.97, 1.718, 23.129], [8.692, 2.967, 20.548], [3.97, 6.967, 23.132], [7.468, 4.441, 22.935], [2.217, 4.485, 24.895], [7.223, 9.984, 20.833], [9.221, 5.855, 23.419], [7.376, 4.571, 20.813], [4.182, 8.021, 16.982], [5.419, 6.211, 18.549], [3.415, 6.26, 16.673], [5.178, 1.738, 19.503], [9.22, 4.484, 24.892], [2.9, 6.224, 18.699], [10.126, 1.98, 15.993], [5.721, 9.736, 24.891], [0.353, 9.766, 20.534], [10.464, 3.722, 21.046], [3.97, 3.19, 24.52], [10.479, 8.654, 13.438], [10.385, 7.907, 20.574], [6.939, 2.39, 12.837], [3.998, 8.264, 20.539], [0.616, 3.483, 14.922], [0.256, 7.122, 16.421], [4.413, 4.259, 16.653], [6.858, 6.033, 17.997], [6.358, 10.058, 16.689], [5.602, 4.75, 15.862], [10.158, 0.048, 15.087], [10.344, 6.927, 17.847], [10.045, 10.304, 18.832], [3.88, 2.008, 9.898], [8.244, 1.174, 16.935], [5.798, 5.822, 21.299], [5.801, 1.868, 17.481], [2.412, 5.399, 14.852], [1.246, 4.712, 15.51], [6.173, 3.855, 14.735], [8.226, 9.286, 14.095], [3.168, 9.407, 19.905], [1.684, 4.551, 16.987], [6.741, 1.031, 16.642], [7.146, 2.622, 14.256], [9.678, 9.228, 14.603], [8.528, 2.849, 14.823], [1.948, 8.737, 19.22]]}, "structure_after_r2SCAN": {"cell_angstrom": [10.5, 10.5, 30.0], "elements": "O O O O O Si O Si O O O O Si O Si O Si O Si O O O O Si O Si Si Si O Si O O O Si O Si Si O Si Si O O Si O O Si O Si O O O O O O O Si Si O O O O Si O O O O O O Si O O Si O O O O Hf O Hf Hf Hf Hf O O O O O O O Hf O O O O O O Hf O Hf Hf O O O O O O Hf O O O O Hf O Hf O O O Hf O Hf O O O O Hf O O O O O Hf Hf Hf O O Hf Hf O O Hf O Hf Hf Hf O O O O O P O P O P O O O O O O O O P O O P O P P P O O", "tags": "1110100010101001100111111110100100011111110100100011001110100000010000101121112222212122212111212212111121221121212122222211221222121111121121121111111111111111111111111111", "positions_angstrom": [[3.934, 0.824, 12.204], [2.583, 7.711, 9.723], [5.86, 5.696, 11.416], [7.817, 4.798, 7.822], [0.21, 4.242, 11.906], [1.522, 1.25, 6.071], [5.402, 3.393, 7.565], [4.64, 0.647, 6.202], [6.058, 10.044, 12.822], [2.52, 8.545, 5.251], [4.185, 4.728, 9.585], [1.077, 5.396, 6.552], [4.334, 0.634, 9.223], [9.558, 6.74, 7.783], [8.636, 4.002, 6.665], [9.523, 0.926, 9.196], [3.127, 7.65, 11.26], [3.071, 0.876, 5.957], [10.462, 2.067, 8.424], [4.388, 8.601, 11.534], [2.017, 8.301, 12.218], [7.61, 6.676, 9.699], [2.327, 10.493, 20.692], [9.836, 5.445, 11.319], [10.074, 1.603, 11.659], [0.47, 8.39, 11.891], [4.903, 10.123, 11.725], [1.106, 8.886, 5.968], [8.373, 5.527, 11.994], [4.436, 5.568, 5.57], [0.708, 10.421, 5.508], [0.654, 2.878, 9.644], [4.964, 9.688, 5.568], [10.241, 6.297, 6.363], [1.336, 2.779, 5.465], [7.468, 9.396, 12.511], [4.44, 5.005, 11.155], [8.261, 10.264, 11.415], [3.558, 2.23, 11.482], [9.6, 0.358, 10.733], [3.354, 6.106, 11.628], [9.641, 5.09, 9.754], [2.011, 4.146, 6.098], [0.127, 9.576, 10.849], [1.316, 8.785, 7.595], [4.153, 4.334, 8.049], [2.018, 2.419, 11.844], [5.995, 3.208, 6.04], [0.04, 7.7, 5.585], [4.352, 5.691, 7.19], [-0.044, 6.94, 11.446], [9.646, 8.402, 15.715], [7.597, 3.036, 5.935], [9.241, 5.176, 5.696], [3.001, 10.206, 9.162], [0.592, 2.807, 11.261], [7.249, 6.456, 11.283], [9.753, 3.099, 7.406], [7.318, 7.886, 12.017], [5.626, 4.54, 5.176], [3.855, 8.33, 7.49], [4.02, 8.399, 5.86], [4.667, 7.1, 5.124], [5.421, 1.825, 5.436], [1.115, 1.322, 7.616], [5.432, 10.513, 10.237], [2.792, 3.655, 7.451], [5.012, 0.698, 7.786], [2.661, 8.774, 8.512], [3.067, 4.83, 5.056], [4.294, 3.6, 11.928], [8.626, 5.834, 8.751], [1.28, 1.867, 16.622], [1.572, 7.709, 16.131], [2.088, 2.171, 24.751], [9.75, 3.007, 17.599], [5.621, 8.807, 17.764], [6.684, 4.988, 16.661], [7.338, 8.569, 24.324], [2.086, 5.982, 23.228], [0.337, 8.57, 24.326], [0.338, 3.318, 24.326], [7.338, 7.096, 22.936], [7.701, 5.608, 18.813], [0.337, 9.82, 22.741], [4.066, 10.249, 18.785], [0.338, 1.847, 22.936], [5.589, 7.424, 24.75], [0.338, 4.57, 22.743], [8.974, 1.623, 18.898], [9.085, 9.863, 24.697], [5.884, 3.473, 19.906], [2.144, 6.21, 21.039], [5.045, 6.237, 15.156], [9.086, 2.171, 24.75], [7.062, 7.431, 17.116], [3.838, 8.568, 24.327], [7.336, 1.846, 22.936], [1.487, 3.018, 18.194], [5.587, 5.982, 23.228], [-0.135, 6.027, 15.396], [0.469, 2.149, 19.814], [6.49, 8.646, 19.559], [7.09, 0.883, 19.118], [2.087, 7.422, 24.752], [9.153, 5.493, 21.124], [5.586, 0.733, 23.225], [9.087, 7.422, 24.751], [5.51, 0.716, 21.067], [0.664, 4.716, 19.357], [3.835, 4.568, 22.745], [0.88, 6.75, 19.46], [7.337, 9.819, 22.74], [3.96, 6.418, 20.21], [3.835, 9.818, 22.742], [3.257, 2.618, 18.958], [2.085, 9.864, 24.7], [2.087, 0.733, 23.226], [0.338, 7.096, 22.937], [9.087, 0.734, 23.225], [5.587, 2.173, 24.75], [5.587, 4.614, 24.702], [6.426, 1.547, 14.936], [9.026, 0.386, 21.026], [7.337, 3.318, 24.326], [3.838, 1.846, 22.937], [8.567, 3.083, 20.37], [3.837, 7.095, 22.94], [7.335, 4.569, 22.743], [2.084, 4.613, 24.703], [7.098, 10.1, 20.647], [9.088, 5.983, 23.227], [7.259, 4.697, 20.617], [4.095, 8.133, 16.829], [5.296, 6.293, 18.376], [3.272, 6.41, 16.504], [5.064, 1.857, 19.306], [9.087, 4.612, 24.699], [2.762, 6.348, 18.529], [10.005, 2.182, 15.826], [5.588, 9.864, 24.699], [0.248, 9.915, 20.335], [10.339, 3.817, 20.876], [3.837, 3.318, 24.327], [10.39, 8.75, 13.385], [10.248, 8.068, 20.395], [6.883, 2.524, 12.664], [3.883, 8.386, 20.332], [0.445, 3.698, 14.74], [0.144, 7.301, 16.302], [4.238, 4.39, 16.453], [6.722, 6.117, 17.796], [6.27, 10.18, 16.494], [5.431, 4.87, 15.664], [10.071, 0.255, 14.893], [10.225, 7.044, 17.711], [9.942, 10.449, 18.628], [3.833, 2.031, 9.875], [8.14, 1.318, 16.752], [5.678, 5.938, 21.105], [5.699, 1.997, 17.28], [2.256, 5.583, 14.661], [1.091, 4.914, 15.332], [5.986, 3.958, 14.537], [8.143, 9.41, 14.028], [3.052, 9.531, 19.707], [1.521, 4.74, 16.805], [6.641, 1.155, 16.449], [7.031, 2.781, 14.087], [9.599, 9.403, 14.512], [8.379, 3.078, 14.69], [1.826, 8.858, 19.042]]}, "run_times": ["melt and quench of 2 cells with the learned potential PET-MAD, 64 runs (172 atoms): 2,562 to 6,478 s each on 4 vCPUs (AMD EPYC, Intel Xeon).", "r²SCAN relaxation, 127 runs (172 atoms): 106 to 929 s each on 16 vCPUs (AMD EPYC, Intel Xeon).", "HSE06 single point, 4 runs (172 atoms): 365 to 768 s each on 16 vCPUs (AMD EPYC, Intel Xeon)."]}